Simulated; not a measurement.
{"formula": "TiH2", "space_group": "Fm-3m", "property": "a calculation that gave no result", "of": {"calculation": "the spins' linear response", "settings": {"transition": "Curie", "functional": "r2SCAN"}}, "method": {"name": "the spins' linear response, for the crystal as relaxed in r²SCAN", "program": "dft"}, "caution": "The crystal's structure or ground state is in some doubt; see the notes after the results.", "structure": {"cell": {"a": 4.405}, "sites": [["Ti", "4a", 0, 0, 0], ["H", "8c", 0.25, 0.25, 0.25]], "relaxed_in": "r²SCAN", "starting_structure": "a calculated one from the Materials Project"}, "ground_state": {"method": "r²SCAN", "program": "dft", "energy_above_hull_meV_per_atom": 0, "magnetic_order": "ferromagnetic", "kind_of_order_is_decided_in_this_method": false}, "notes_on_the_results": {"notes": ["The calculation in r²SCAN gave no ordering temperature. In this calculation the moments die, so there is nothing to couple.", "The remaining notes are on the crystal's structure and ground state.", "The magnetic order is undecided, since the lowest states are too close to rank with confidence. DFT often gives a metal weak moments that the real one lacks, so this one's may not be real."]}, "run_times": {"this_calculation": ["r²SCAN single point (3 atoms, 9×9×9 k-mesh, spin-polarised, light settings): 5 s on 4 vCPUs (AMD EPYC)."]}}